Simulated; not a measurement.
{"formula": "C24H20BNa", "space_group": "I-42m", "property": "lattice thermal conductivity", "of": {"temperature_K": 600}, "method": {"name": "the phonons' Boltzmann equation by relaxation times, with three-phonon and isotope scattering, and wave-like tunnelling between branches, on forces from r²SCAN+rVV10", "program": "The DFT code and phono3py 4.13, with our own scripts for the force constants", "known_error": "In our tests near 300 K, some in PBEsol, crystals that were too anharmonic for this method or had imaginary modes came out at 0.3 to 4 times the measured value."}, "notes": ["Hydrogen's zero-point motion is large, and its effect on the force constants is left out. An element's sites are numbered in the order in which the structure lists them.", "The remaining notes are on the crystal's structure and ground state.", "The gap in r²SCAN+rVV10 is typically 20 to 30% too narrow, by our tests."], "caution": "Some of these results are doubtful; see the notes after them.", "structure": {"cell": {"a": 11.332, "c": 7.126}, "sites": [["Na", "2a", 0, 0, 0], ["B", "2b", 0, 0, 0.5], ["C", "8i", 0.0804, 0.0804, 0.3584], ["C", "8i", 0.2149, 0.2149, 0.0976], ["C", "16j", 0.0402, 0.1891, 0.2876], ["C", "16j", 0.1063, 0.2557, 0.1613], ["H", "8i", 0.2337, 0.2337, 0.499], ["H", "16j", 0.0445, 0.2231, 0.6661], ["H", "16j", 0.0732, 0.3401, 0.1123]], "relaxed_in": "r²SCAN+rVV10", "starting_structure": "a measured one from the Crystallography Open Database"}, "values": {"conductivity_W_per_m_K": null}, "ground_state": {"method": "r²SCAN+rVV10", "program": "dft", "energy_above_hull_meV_per_atom": 142, "magnetic_order": "none"}, "notes_on_the_results": {"notes": ["The conductivity isn't settled, since the fitted force constants give imaginary phonons, among them one of 22i cm⁻¹ at Γ, with 84% of its kinetic energy on C (40% on C4 and 31% on C3) and 16% on H, so the crystal may be unstable at 0 K in this method, though the error from the fit or the k-points can be as large in a soft mode.", "With the imaginary modes simply left out, phono3py gives 2.5 W/(m K) at 600 K, as a mean over directions, with principal values from 1.5 to 3.0. That is by relaxation times and tunnelling, and without four-phonon scattering. It may be far off, and counts as no value. In our test in DFT, five real crystals with modes of up to 110i cm⁻¹ came out at 0.3 to 1.9 times their measured conductivities.", "Its harmonic spectrum, by frozen waves, leaves it unsettled whether any mode is imaginary. The lowest came out at 30i cm⁻¹ at Γ.", "The remaining notes are on the crystal's structure and ground state.", "Its volume ends 7% smaller than in the measured structure from which it began. The calculation leaves out thermal and zero-point expansion."]}, "run_times": {"this_property": ["Drawing of randomly displaced supercells: 5 s on 4 vCPUs (AMD EPYC).", "r²SCAN+rVV10 single point, 40 runs: from 7 s (138 atoms, 4 k-points) to 35 s (230 atoms, 2×2×2 k-mesh) on 16 vCPUs (AMD EPYC), summing to 11 min.", "r²SCAN DFPT permittivity and Born charges with their ground state (46 atoms, 24 k-points, further k-points of its own for the field's response): 15 s on 16 vCPUs (AMD EPYC).", "phono3py, harmonic phonons, after a fit of force constants to given forces (46 atoms, 90 q-points): 2.8 min on 16 vCPUs (AMD EPYC).", "phono3py, phonon Boltzmann transport by relaxation times with three-phonon scattering, after a fit of force constants to given forces (46 atoms, 90 q-points): 4.0 min on 16 vCPUs (AMD EPYC).", "Together these used 4.8 vCPU-hours."]}}